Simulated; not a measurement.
{"formula": "Zn5Se4S", "space_group": "R3m", "property": "point defect", "of": {"defect": "S on Zn's site", "site": ["Zn", "3a", 0, 0, 0.5988]}, "method": {"name": "r²SCAN supercell at one k-point, searched from several starting structures in PBEsol, corrected for its size, and set against HSE06's band edges", "program": "VASP 6.6.1, with our DFT code for the band edges and the permittivity, and pydefect 0.10.1 for the correction", "known_error": "This sort of defect wasn't checked systematically, but donors' levels deeper than 0.1 eV were 0.4 eV from measured ones on average, and anion vacancies' 0.6 eV; formation energies were 0.5 eV off for Schottky and Frenkel pairs, nearly all in halides, and a like calculation of neutral oxygen vacancies was 0.8 eV off."}, "notes": ["The remaining notes are on the crystal's structure and ground state.", "The gap in r²SCAN is typically 20 to 30% too narrow, by our tests."], "caution": "Some of these results are doubtful; see the notes after them.", "values": {"host_band_gap_eV": 2.45, "stable_charges": [2, 1, 0, -1, -2], "transition_levels": [{"charges": "+2/+1", "above_valence_band_eV": 0.04, "below_conduction_band_eV": 2.42}, {"charges": "+1/0", "above_valence_band_eV": 0.43, "below_conduction_band_eV": 2.03}, {"charges": "0/-1", "above_valence_band_eV": 1.71, "below_conduction_band_eV": 0.74}, {"charges": "-1/-2", "above_valence_band_eV": 1.71, "below_conduction_band_eV": 0.74}], "formation_energy_with_fermi_level_at_valence_band_top_eV": {"+2": 1.94, "+1": 1.98, "0": 2.4, "-1": 4.11, "-2": 5.82}, "formation_energy_with_fermi_level_in_mid_gap_eV": 2.4, "growth_for_these_energies": {"favours_the_defect": "most", "chemical_potentials_from_elements_at_0_K_eV": {"S": -0.26, "Zn": -1.7}, "in_equilibrium_with": ["the phases into which the crystal would decompose, in its place", "elemental Se", "solid ZnS from the Materials Project"]}, "opposite_growth": {"chemical_potentials_from_elements_at_0_K_eV": {"S": -1.96, "Zn": 0.0}, "in_equilibrium_with": ["the phases into which the crystal would decompose, in its place", "elemental Zn", "solid ZnSe from the Materials Project"], "adds_to_formation_energy_eV": 3.4}, "unpaired_electrons": {"+2": 0, "+1": 1, "0": 0, "-1": 1, "-2": 0}, "capture_of_a_carrier": {"charge_before": -1, "captures": "hole", "zero_phonon_line_eV": 1.71, "relaxation_energy_eV": 1.06, "mean_phonon_energy_meV": null, "huang_rhys_factor": null, "classical_barrier_to_nonradiative_capture_eV": null, "emission_peak_if_radiative_eV": 0.65, "emission_width_at_300_K_eV": 0.56}}, "structure": {"cell": {"a": 3.967, "c": 48.6}, "sites": [["Zn", "3a", 0, 0, 0], ["Zn", "3a", 0, 0, 0.1978], ["Zn", "3a", 0, 0, 0.3956], ["Zn", "3a", 0, 0, 0.5988], ["Zn", "3a", 0, 0, 0.7968], ["Se", "3a", 0, 0, 0.1474], ["Se", "3a", 0, 0, 0.5484], ["Se", "3a", 0, 0, 0.7464], ["Se", "3a", 0, 0, 0.9495], ["S", "3a", 0, 0, 0.3476]], "relaxed_in": "r²SCAN", "starting_structure": "a calculated one from the Materials Project"}, "ground_state": {"method": "r²SCAN", "program": "our DFT code", "energy_above_hull_meV_per_atom": 8, "magnetic_order": "none"}, "repeats": [{"of": "the study of a defect", "report": ["Where the record gives no value, any figure that this repeat has for it isn't a value either.", "With r²SCAN, our DFT code recomputed the charge states that are stable or nearly so, on VASP's structures, with its own PAW files and elemental energies. The conditions of growth, the permittivity and HSE06's shift of the band edges weren't recomputed. Our DFT code's orbitals weren't examined, so VASP's runs decide which states count, and which of them move with a band edge. VASP's values are in brackets. Counting from the valence-band top, it has (+2/+1) at 0.05 eV; (+1/0) at 0.43 eV; (0/−2) at 1.72 eV, where VASP has (+2/+1) at 0.04 eV; (+1/0) at 0.43 eV; (0/−1) at 1.71 eV; (−1/−2) at 1.71 eV. The defect's formation energy in mid-gap is 2.39 eV (2.40 eV), and its emission peaks at 0.67 eV (0.65 eV). The band is 0.55 eV wide (0.56 eV) at 300 K, but that keeps the phonons' energy from VASP's forces. The light is that of the transition that was picked from VASP's levels, and its relaxation is 1.06 eV (1.06 eV).", "The repeat doesn't remove any doubt that the notes give."], "run_times": {"this_calculation": ["Our DFT code, r²SCAN single point, 7 runs (70 atoms, 1 k-point): from 48 s to 1.8 min (spin-polarised, charged cell) on 4 vCPUs (AMD EPYC), summing to 8.0 min.", "pydefect, finite-size charge corrections, 5 runs: 2 to 3 s each on 4 vCPUs (AMD EPYC), summing to 13 s.", "Our DFT code, r²SCAN single point with band energies (10 atoms, 100 k-points, bands at 26 k-points): 17 s on 4 vCPUs (AMD EPYC).", "Together these used 34 vCPU-minutes."]}}], "notes_on_the_results": {"notes": ["Charges from +4 to −2 were calculated, in a supercell of 70 atoms whose images lie 10.5 Å apart. There, at one mean-value k-point, away from Γ, VASP relaxed 27 defect structures with PBEsol, and then, with r²SCAN, the best at each charge that the defect held. A relaxation stops, often at its first step in the second functional, once it is predicted to gain under 4 meV more in the first or 8 meV in the second, and that gain is counted. One that runs out of steps may have up to 50 meV left. The size correction (after Kumagai and Oba) uses a static permittivity of 9.3 to 9.4 by axis. Of three sites it is on the one that is lowest at a charge of +4, by 0.30 and 0.60 eV in PBEsol. Its other charges were started only there, and on another site its levels may differ. Of the five sites that Zn has, only three were calculated.", "Aligned by the mean electrostatic potential, HSE06's valence-band top lies 0.34 eV below r²SCAN's, and its conduction-band bottom 0.22 eV above r²SCAN's, whose gap is 1.89 eV with the supercell's settings. Unless it is said below, a deep level stays put while those edges move, so its depth changes by that edge's shift.", "At a charge of +2, it has 4 Se at 2.38 to 2.59 Å, where Zn had 4 Se at 2.44 Å. At a charge of +1, with one unpaired electron and 74% of the atoms' spin on one S and one Se, it has 3 Se at 2.42 to 2.51 Å, where Zn had 4 Se at 2.44 Å (of which 1 Se is now 2.98 Å away), and lies 0.5 Å off the site. At a charge of 0, it has 3 Se at 2.43 to 2.50 Å, where Zn had 4 Se at 2.44 Å (of which 1 Se is now 3.32 Å away), and lies 0.9 Å off the site. At a charge of −1, with one unpaired electron and 48% of the atoms' spin on one S, it has 1 Se at 2.25 Å and 1 Zn at 2.50 Å, where Zn had 4 Se at 2.44 Å (of which 3 Se are now 2.86 to 3.38 Å away), and lies 1.3 Å off the site, and one Se atom has moved 0.8 Å away from the defect's site. At a charge of −2, it has 1 Se at 2.20 Å and 1 Zn at 2.28 Å, where Zn had 4 Se at 2.44 Å (of which 3 Se are now 3.03 to 3.59 Å away), and lies 1.7 Å off the site, and one Se atom has moved 1.1 Å away from the defect's site.", "These energies put the crystal 8 meV per atom above its competing phases of other formulas, which is within the functional's error, so it is taken as level with them, which narrows the chemical potentials' range or fixes them.", "At a charge of −1 the defect can capture a hole from the valence-band top, which frees 1.71 eV. The atoms then rearrange, by 16.3 amu^½ Å in mass-weighted distance, and give 1.06 eV to phonons, so the emission peaks at 0.65 eV. Of that relaxation, 0.07 eV is the correction for the cell's size, mostly for the ions' polarisation beyond it. The motion and its forces are only those within the cell. An atom moves by 1.5 Å or more, so that distance is too long if a like site lies nearer. By the forces that set off that motion, the phonons' mean energy is 11 meV, and so the Huang–Rhys factor is 92. That makes the band 0.26 eV wide at half its height in the cold, and 0.56 eV at 300 K. The two states' parabolas cross 0.10 eV up, which is the classical barrier to capture without light. Any error in HSE06's gap passes into these energies. One pair of parabolas doesn't describe so long a move, so the phonons' energy, the Huang–Rhys factor and the barrier can't be trusted. In our tests in GaN, this method's emission peaks were 0.15 to 0.9 eV too low.", "That near the valence-band top, and at so high a charge, (+2/+1) may not lie in the gap at all, given the error of the correction for the cell's size.", "The level (+2/+1) lies inside r²SCAN's own valence band, and would leave the gap if it moved with that edge to HSE06's. The charge −1 is stable by only 0.01 eV, which is within this method's error, so it may not be stable at all. Only the nearest neighbours are listed, so longer bonds may be left out. HSE06 often makes so wide a gap too narrow, by a few tenths of an eV or, in the widest, by over 2 eV, so levels may lie further from one edge or both than is given, and one just inside the true gap may be missed. The edges' error also passes into the formation energies of charged states, and of those with a shallow or localised carrier."]}, "run_times": {"this_property": ["Our DFT code, r²SCAN single point (10 atoms, 49 k-points): 9 s on 4 vCPUs (AMD EPYC).", "Our DFT code, HSE06 single point (10 atoms, 49 k-points): 25 s on 16 vCPUs (AMD EPYC).", "Our DFT code, r²SCAN single point with band energies (10 atoms, 100 k-points, bands at 4 k-points): 13 s on 4 vCPUs (AMD EPYC).", "Our DFT code, r²SCAN DFPT Γ-point phonons, permittivity and Born charges with their ground state (10 atoms, 100 k-points, further k-points of its own for the field's response): 76 s on 16 vCPUs (AMD EPYC).", "pydefect, finite-size charge corrections, 26 runs: 2 to 4 s each on 4 vCPUs (AMD EPYC), summing to 64 s.", "Its runs, timed or not, include those on the perfect crystal, and any on an element, but not those behind its hull of competing phases."]}}